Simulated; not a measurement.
{"formula": "Ba6Ag5Sn", "space_group": "Immm", "property": "Bader charges", "method": {"name": "r²SCAN, with Bader's analysis of the density", "program": "our DFT code", "known_error": "In our tests on over 100 crystals, our DFT code's and VASP's mean charges of an element differed by 0.01 e in the median, and by about 0.3 e at most, in perchlorates, where our DFT code's match a calculation with all the electrons."}, "notes": ["Sites are numbered by element in the order of the structure's list, and are given only where an element's atoms differ by 0.05 e or more.", "A Bader charge is not an oxidation state: in a salt it's usually smaller, and in an alloy it also counts how the atoms share the space.", "Our own script averages the atoms' charges, and gives any maximum of the density on a bond between two like atoms of a non-metal or metalloid to those atoms.", "Electrons between the atoms, as in an electride, count as an atom's unless the density has a maximum there.", "The values leave out spin–orbit coupling."], "values": {"mean_charges_e": {"Ba": 1.15, "Ag": -1.06, "Sn": -1.62}, "charges_of_unlike_sites_e": {"Ag1": -1.05, "Ag2": -1.1, "Ag3": -1.03}, "mean_basin_volumes_Å3": {"Ba": 30.3, "Ag": 38.1, "Sn": 46.7}}, "structure": {"cell": {"a": 5.782, "b": 8.304, "c": 17.448}, "sites": [["Ba", "4g", 0, 0.2469, 0], ["Ba", "8l", 0, 0.2497, 0.3334], ["Ag", "2b", 0, 0.5, 0.5], ["Ag", "4i", 0, 0, 0.1669], ["Ag", "4j", 0.5, 0, 0.3347], ["Sn", "2c", 0.5, 0.5, 0]], "relaxed_in": "r²SCAN", "starting_structure": "a calculated one from the Alexandria database"}, "ground_state": {"method": "r²SCAN", "program": "our DFT code", "energy_above_hull_meV_per_atom": 67, "magnetic_order": "none"}, "run_times": {"this_property": ["Our DFT code, r²SCAN single point with Bader charges (12 atoms, 192 k-points): 57 s on 4 vCPUs (AMD EPYC)."]}}